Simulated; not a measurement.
{"material": "amorphous Ge₃₈B₃₄Si₂₈ oxide", "family": "silicate glasses and oxynitrides", "design": {"base": "Si", "second": "Ge", "second_percent": 38, "third": "B", "third_percent": 34, "fourth": null, "fourth_percent": 0, "nitrogen": 0}, "nominal_atomic_percent": {"B": 12.01, "Ge": 13.43, "O": 64.66, "Si": 9.89}, "method": "One cell of this glass, which learned potentials quenched from the melt and DFT then relaxed. One cell's values scatter about the glass's. Springs kept the hot anions from pairing. So fast a quench leaves more disorder than a real glass has, and the composition may really crystallise or unmix. VASP then calculated the cells in r²SCAN+rVV10 at one k-point, without spin. A cell counts as relaxed if no force is over 0.15 eV/Å. A learned potential proposes how the ions follow a strain or a field, and directions in which it slides are pinned. That can leave one cell's modulus a fifth too high. The moduli are Voigt's averages, an upper bound. Neighbours are counted within 1.32 times the cation's usual distance to its three nearest anions, and their means are over the cations. The mean bond length averages each kind of bond's median. The formation energy is from the elements' crystals and molecules, whose runs had their own cutoff and k-meshes, with no correction. The electrons' responses are plain r²SCAN's. The spectrum is of independent electrons on a finer mesh, with the empty bands raised by HSE06's shift. Tauc's line is fitted where α is 30,000 to 100,000 per cm, and no gap is given where it ends well below the cells' lowest transitions. The index is at 633 nm, from ε∞ in a finite field, with that spectrum's dispersion.", "check_against_measurements": {"summary": "Against measurements on dense films and bulk glasses of oxides and oxynitrides, this method's mean error, and its root-mean-square error in a change, were: density 1% low and 5% (45 cases); Young's modulus 18% low and 21% (29 cases); index 1% high and 3% (34 cases); dielectric constant κ 3% low and 37% (76 cases); Tauc gap 13% low and 23% (31 cases, and 1 with no value). Over amorphous materials of all sorts, they were 1% high and 2% for 50 bond lengths, and 1% high and 13% for 53 coordination numbers. No formation energy or thermal conductivity was compared.", "properties": {"density": {"bar": "met", "least_change_taken_as_resolved": "12%"}, "Young's modulus": {"bar": "missed, with an error in a change of 21% (23% among films), against a bar of 11% and 64% for predicting no change", "least_change_taken_as_resolved": "26%"}, "refractive index": {"bar": "missed, with an error in a change of 4.1% among films, against a bar of 3.5% and 19% for predicting no change", "least_change_taken_as_resolved": "7%"}, "dielectric constant κ": {"bar": "missed, with an error in a change of 37% (45% among films), against a bar of 15% and 90% for predicting no change", "least_change_taken_as_resolved": "57%"}, "Tauc gap": {"bar": "missed, with an error in a change of 23%, against a bar of 9% and 39% for predicting no change", "least_change_taken_as_resolved": "26%"}, "mean bond length": {"bar": "missed, with an error in a change of 2.7% among films, against a bar of 2% and 22% for predicting no change", "least_change_taken_as_resolved": "4%"}, "mean coordination number": {"bar": "missed, with an error in a change of 13% (15% among films), against a bar of 10% and 69% for predicting no change", "least_change_taken_as_resolved": "17%"}}}, "atoms_in_the_cell": {"B": 12, "Ge": 14, "O": 66, "Si": 10}, "density_g_per_cm3": 2.878, "youngs_modulus_gpa": 49.852, "mean_coordination": 3.667, "mean_bond_length_angstrom": 1.606, "formation_energy_ev_per_atom": -2.305, "static_dielectric_constant": 4.765, "refractive_index": 1.551, "tauc_gap_ev": 6.125, "bulk_modulus_gpa": 34.0, "shear_modulus_gpa": 19.851, "electronic_dielectric_constant": 2.373, "hse06_gap_between_levels_at_gamma_ev": 5.962, "failures": [], "structure_from_the_learned_potential": {"cubic_cell_side_angstrom": 11.333, "positions_angstrom": {"B": [[2.376, 9.988, 7.702], [6.261, 0.583, 6.166], [3.098, 8.364, 0.938], [9.297, 5.912, 2.711], [7.548, 8.199, 11.167], [5.511, 8.727, 8.206], [9.094, 3.868, 10.473], [4.119, 2.614, 3.198], [7.604, 3.555, 7.708], [3.385, 2.869, 10.693], [10.178, 8.051, 2.146], [1.241, 0.212, 3.105]], "Ge": [[1.119, 1.628, 0.293], [0.542, 9.99, 1.248], [4.168, 10.02, 5.298], [10.328, 4.137, 4.657], [6.961, 11.055, 9.029], [3.817, 0.046, 2.401], [9.506, 9.935, 4.343], [6.651, 5.412, 3.185], [10.938, 10.389, 7.169], [7.56, 8.632, 6.329], [2.599, 5.061, 9.307], [9.401, 8.353, 8.807], [6.933, 5.367, 0.157], [6.651, 2.698, 4.247]], "O": [[4.706, 10.356, 1.317], [9.907, 0.438, 6.868], [8.666, 0.005, 9.574], [4.522, 2.72, 9.957], [6.023, 9.57, 9.165], [3.491, 9.946, 6.894], [0.302, 0.051, 0.225], [10.224, 6.686, 2.065], [10.125, 4.166, 9.645], [7.593, 2.074, 2.924], [6.323, 3.32, 8.122], [4.651, 1.55, 2.498], [2.433, 9.338, 8.914], [0.48, 10.428, 2.994], [1.316, 10.74, 7.269], [8.584, 4.911, 11.196], [7.879, 9.721, 5.032], [6.935, 10.909, 2.515], [8.004, 4.828, 7.421], [1.177, 4.422, 8.584], [5.998, 8.512, 2.626], [9.664, 6.784, 8.084], [4.564, 7.84, 8.601], [1.989, 9.136, 0.861], [2.85, 1.762, 11.291], [6.846, 1.717, 5.658], [8.03, 6.419, 2.812], [2.298, 6.76, 9.43], [6.28, 4.66, 1.62], [5.936, 4.97, 10.145], [7.219, 4.343, 4.465], [3.75, 8.124, 11.088], [8.639, 8.144, 10.339], [10.169, 5.361, 5.899], [6.565, 0.792, 10.421], [8.554, 2.616, 10.547], [10.82, 9.348, 8.604], [5.474, 11.179, 5.32], [2.138, 0.391, 1.995], [8.345, 9.293, 7.754], [9.61, 4.659, 3.161], [1.019, 1.274, 3.907], [10.632, 8.793, 1.085], [4.303, 8.41, 4.659], [0.621, 2.634, 1.668], [6.479, 0.272, 7.46], [8.448, 2.493, 7.651], [4.041, 4.734, 8.361], [5.196, 6.251, 3.619], [0.464, 2.257, 10.135], [3.521, 7.81, 2.13], [9.325, 0.118, 3.478], [8.084, 7.011, 5.976], [2.766, 4.113, 10.802], [0.636, 3.857, 4.138], [2.85, 3.053, 3.073], [8.663, 0.72, 0.934], [3.273, 10.768, 3.97], [9.667, 8.579, 3.284], [4.974, 3.225, 4.047], [5.908, 8.658, 6.88], [6.854, 7.104, 0.231], [10.651, 9.568, 5.626], [7.146, 9.405, 0.38], [11.058, 2.634, 7.634], [9.71, 2.643, 5.331]], "Si": [[5.237, 3.932, 9.133], [1.271, 2.737, 3.171], [4.713, 7.742, 3.234], [3.261, 8.062, 9.534], [6.216, 9.768, 1.653], [0.059, 3.355, 9.04], [9.785, 2.05, 6.855], [8.163, 1.068, 10.763], [8.997, 5.967, 6.847], [8.153, 0.628, 2.471]]}}, "structure_relaxed_by_dft": {"cubic_cell_side_angstrom": 11.274, "positions_angstrom": {"B": [[2.383, 10.009, 7.72], [6.275, 0.568, 6.123], [3.077, 8.31, 0.953], [9.236, 5.85, 2.62], [7.463, 8.098, 11.104], [5.464, 8.68, 8.158], [9.048, 3.862, 10.468], [4.132, 2.604, 3.188], [7.551, 3.554, 7.624], [3.357, 2.799, 10.559], [10.096, 8.006, 2.124], [1.268, 0.176, 3.115]], "Ge": [[1.112, 1.605, 0.282], [0.523, 9.927, 1.24], [4.134, 10.021, 5.297], [10.253, 4.118, 4.592], [6.942, 10.972, 8.977], [3.818, 0.08, 2.364], [9.518, 9.878, 4.323], [6.594, 5.381, 3.204], [10.891, 10.354, 7.166], [7.521, 8.62, 6.288], [2.584, 5.069, 9.28], [9.352, 8.313, 8.781], [6.853, 5.286, 0.189], [6.679, 2.668, 4.233]], "O": [[4.689, 10.286, 1.313], [9.85, 0.444, 6.835], [8.648, 11.261, 9.525], [4.43, 2.631, 9.731], [5.981, 9.502, 9.137], [3.501, 9.975, 6.913], [0.276, 0.041, 0.208], [10.15, 6.644, 1.98], [10.068, 4.195, 9.635], [7.605, 2.083, 2.881], [6.237, 3.338, 7.93], [4.656, 1.585, 2.41], [2.437, 9.354, 8.931], [0.505, 10.327, 3.007], [1.315, 10.751, 7.279], [8.528, 4.864, 11.248], [7.878, 9.72, 5.011], [6.929, 10.856, 2.508], [7.991, 4.822, 7.382], [1.165, 4.438, 8.545], [5.962, 8.473, 2.673], [9.647, 6.781, 7.996], [4.506, 7.797, 8.543], [1.917, 9.005, 0.818], [2.839, 1.699, 11.186], [6.936, 1.658, 5.612], [7.965, 6.364, 2.735], [2.264, 6.76, 9.467], [6.168, 4.608, 1.658], [5.936, 4.782, 10.101], [7.212, 4.328, 4.48], [3.781, 8.111, 11.063], [8.55, 7.993, 10.273], [10.109, 5.369, 5.802], [6.54, 0.782, 10.367], [8.517, 2.605, 10.49], [10.769, 9.319, 8.607], [5.471, 11.141, 5.26], [2.124, 0.358, 1.961], [8.291, 9.269, 7.736], [9.551, 4.595, 3.073], [1.026, 1.257, 3.891], [10.478, 8.812, 1.079], [4.217, 8.403, 4.669], [0.638, 2.628, 1.654], [6.424, 0.258, 7.426], [8.387, 2.484, 7.626], [4.014, 4.786, 8.305], [5.153, 6.227, 3.674], [0.448, 2.259, 10.075], [3.479, 7.779, 2.159], [9.339, 0.116, 3.447], [8.02, 6.996, 5.915], [2.782, 4.061, 10.735], [0.633, 3.841, 4.12], [2.859, 3.038, 3.089], [8.667, 0.697, 0.918], [3.253, 10.793, 3.958], [9.65, 8.471, 3.322], [4.982, 3.148, 4.092], [5.864, 8.63, 6.829], [6.709, 7.023, 0.19], [10.642, 9.509, 5.631], [7.122, 9.309, 0.402], [10.979, 2.675, 7.583], [9.627, 2.635, 5.285]], "Si": [[5.181, 3.884, 9.003], [1.279, 2.723, 3.16], [4.661, 7.713, 3.269], [3.244, 8.055, 9.525], [6.197, 9.705, 1.669], [0.042, 3.375, 8.998], [9.716, 2.052, 6.814], [8.14, 1.058, 10.704], [8.955, 5.963, 6.776], [8.157, 0.623, 2.451]]}}, "run_times": ["melt and quench on the learned potential PET-MAD-S 1.6 (with VASP's single points, to correct its pressure), 6 runs (99 to 102 atoms): 11,019 to 28,768 s each on 4 vCPUs (AMD EPYC).", "r²SCAN+rVV10 relaxation in VASP, 6 runs (99 to 102 atoms): 891 to 4,475 s each on 16 vCPUs (AMD EPYC, Intel Xeon).", "r²SCAN response to a field in VASP, 4 runs (99 to 102 atoms): 1,111 to 1,359 s each on 16 vCPUs (Intel Xeon).", "r²SCAN+rVV10 force constants in VASP, 4 runs (99 to 102 atoms): 891 to 2,190 s each on 16 vCPUs (AMD EPYC, Intel Xeon).", "r²SCAN+rVV10 elastic constants in VASP, 5 runs (99 to 102 atoms): 2,115 to 3,224 s each on 16 vCPUs (AMD EPYC, Intel Xeon).", "HSE06 levels in VASP, 4 runs (99 to 102 atoms): 195 to 392 s each on 16 vCPUs (AMD EPYC, Intel Xeon).", "r²SCAN optical spectrum in VASP, 4 runs (99 to 102 atoms): 625 to 756 s each on 16 vCPUs (AMD EPYC, Intel Xeon).", "r²SCAN response to a field in VASP (again, by damped steps, as the Born charges had missed their sum rule), 2 runs (99 to 102 atoms): 2,689 to 4,502 s each on 16 vCPUs (AMD EPYC).", "r²SCAN+rVV10 elastic constants in VASP, with no result: 2,264 s on 16 vCPUs (AMD EPYC)."]}